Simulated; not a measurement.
{"formula": "LiBH2", "space_group": "Cm", "property": "relaxed structure and formation energy", "method": {"name": "r²SCAN", "program": "dft", "known_error": "On compounds other than oxides and halides in our tests, it missed measured formation enthalpies by 0.06 eV per atom and volumes by 1.6% on average. Its competing phases and elements may have used any of our builds. Put on one zero, their energies agreed within 0.13 meV per atom in nine of ten, but about one magnetic run in fifty ended in another state."}, "notes": ["A learned potential took the relaxation's first steps, and DFT finished it. No distortion of lower symmetry was looked for, except any that an order of spins or orbitals brings, so the crystal may be unstable against one.", "The hull is built from a list of measured and predicted phases of these elements, in the same method. Most of those were relaxed by a learned potential and then loosely by DFT, which in a few left the potential's cell as it was.", "The formation energy leaves out zero-point energy, which matters with so much hydrogen.", "A label such as Li1 counts that element's sites, in the structure's order.", "The formation energy is relative to bcc Li, α-rhombohedral B and H₂ molecules.", "Our list of phases has no other structure of this formula, so none was compared.", "The gap in r²SCAN is typically 20 to 30% too narrow, by our tests."], "structure": {"cell": {"a": 8.154, "b": 3.139, "c": 4.885, "beta": 97.82}, "sites": [["Li", "2a", 0, 0, 0], ["Li", "2a", 0.2683, 0, 0.444], ["B", "2a", 0.004, 0, 0.5024], ["B", "2a", 0.5169, 0, 0.3252], ["H", "2a", 0.1183, 0, 0.7011], ["H", "2a", 0.4026, 0, 0.1194], ["H", "2a", 0.6405, 0, 0.196], ["H", "2a", 0.8784, 0, 0.6253]], "relaxed_in": "r²SCAN", "before_relaxation": {"source": "a calculated one from the Alexandria database", "space_group": "Cm", "cell": {"a": 8.177, "b": 3.145, "c": 4.902, "beta": 98.25}, "sites": [["Li", "2a", 0, 0, 0], ["Li", "2a", 0.2682, 0, 0.4444], ["B", "2a", 0.0046, 0, 0.5038], ["B", "2a", 0.5171, 0, 0.3272], ["H", "2a", 0.1196, 0, 0.704], ["H", "2a", 0.4018, 0, 0.1205], ["H", "2a", 0.6406, 0, 0.1979], ["H", "2a", 0.8788, 0, 0.6261]]}}, "values": {"formation_energy_eV_per_atom": -0.342, "energy_above_hull_meV_per_atom": 57, "cohesive_energy_eV_per_atom": 3.45, "band_gap_eV": 2.76, "gap_is_direct": false, "least_direct_gap_eV": 3.05, "density_g_per_cm3": 1.06, "volume_Å3_per_atom": 7.74, "magnetic_order": "none", "dimensions_of_bonding": 3, "is_polar": true, "nearest_neighbours_Å": {"B–H": 1.25, "Li–H": 1.86}, "neighbours": {"Li1": "6 H at 1.86 to 2.10 Å", "Li2": "6 H at 1.87 to 2.16 Å [LiH₆ octahedron, uneven bonds, angles 80 to 106°]", "B1 and B2": "2 H at 1.25 to 1.27 Å (99 to 101° apart) and 2 B at 1.80 Å (B–B–B 121°)", "H1": "1 B at 1.25 Å and 2 Li at 1.86 and 1.87 Å", "H2 and H4": "1 B at 1.26 to 1.27 Å and 3 Li at 1.89 to 2.05 Å", "H3": "1 B at 1.26 Å and 4 Li (2 at 2.10 and 2 at 2.16 Å)"}, "shortest_distances_of_other_pairs_Å": {"Li–B": 2.18, "Li–Li": 2.86}, "lowest_mixture_of_other_formulas": [{"formula": "Li2B12H12", "space_group": "Pa-3", "share_of_atoms": 0.5, "formation_energy_eV_per_atom": -0.351}, {"formula": "LiH", "space_group": "Fm-3m", "share_of_atoms": 0.385, "formation_energy_eV_per_atom": -0.468, "structure_is_from": "the Materials Project"}, {"formula": "LiBH4", "space_group": "Pnma", "share_of_atoms": 0.115, "formation_energy_eV_per_atom": -0.373, "structure_is_from": "the Materials Project"}], "energy_above_that_mixture_meV_per_atom": 57}, "notes_on_the_results": {"notes": ["Through its 6 H, each Li shares edges with 3 Li, and corners with 7 Li (Li–H–Li 122 to 172°). That count leaves out B.", "No moments survive from a start with parallel spins.", "The band gap is indirect, from the zone-boundary point k = (0, 0, 0.5) to the zone-boundary point k = (1, 0, 0). The least direct gap lies at the zone-boundary point k = (1, 0, 0). Here k is in the reciprocal axes of the conventional cell."]}, "run_times": {"relaxation_and_ground_state": ["The learned potential PET-MAD, first guess at the structure, which DFT may not use (8 atoms): 14 s on 4 vCPUs (AMD EPYC).", "r²SCAN single point, 2 runs (8 atoms): 9 s (162 k-points, spin-polarised) and 10 s (672 k-points) on 4 vCPUs (Intel Xeon).", "r²SCAN relaxation (8 atoms, 162 k-points, 7 steps): 12 s on 4 vCPUs (Intel Xeon).", "r²SCAN single point with band energies, 2 runs (8 atoms, 162 k-points): 5 s (bands at 21 k-points) and 11 s (bands at 239 k-points) on 4 vCPUs (Intel Xeon).", "Together these used 4.1 vCPU-minutes."]}}